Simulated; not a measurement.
{"formula": "Sr4Se3S", "space_group": "P2/c", "property": "band gap under pressure", "method": {"name": "r²SCAN+rVV10, from cells of slightly less and more volume with the shape and atoms relaxed, at 0 K", "program": "dft", "known_error": "In our tests of r²SCAN on nine mostly stiff crystals without moments, the gap's dE/d ln V was on average 1.0 eV from the measured one and its dE/dP 7 meV per GPa, though a soft crystal's error per GPa can be many times that."}, "notes": ["The remaining notes are on the crystal's structure and ground state.", "The gap in r²SCAN+rVV10 is typically 20 to 30% too narrow, by our tests."], "structure": {"cell": {"a": 7.578, "b": 8.75, "c": 7.574, "beta": 109.48}, "sites": [["Sr", "4g", 0.2516, 0.1286, 0.0039], ["Sr", "4g", 0.2567, 0.3786, 0.4987], ["Se", "2e", 0, 0.1258, 0.25], ["Se", "2e", 0, 0.6242, 0.25], ["Se", "2f", 0.5, 0.8742, 0.25], ["S", "2f", 0.5, 0.3761, 0.25]], "relaxed_in": "r²SCAN+rVV10", "starting_structure": "a calculated one from the Alexandria database"}, "values": {"gap_slope_with_pressure_meV_per_GPa": -43.5, "gap_slope_with_log_volume_eV": 2.11, "least_direct_gap_slope_with_log_volume_eV": 2.11, "hydrostatic_bulk_modulus_GPa": 48.5}, "ground_state": {"method": "r²SCAN+rVV10", "program": "dft", "energy_above_hull_meV_per_atom": 5, "band_gap_eV": 2.62, "magnetic_order": "none"}, "notes_on_the_results": {"notes": ["With 2% less and more volume (steps of 0.02 in ln V), and the shape and atoms relaxed, the pressure changes by +1.01 and −0.93 GPa, which is a bulk modulus of 48.5 GPa. Each 1% of volume changes a by 0.33%, b by 0.34% and c by 0.33%, and the angles too.", "The r²SCAN+rVV10 gap changes by −43 meV when squeezed and by +41 meV when stretched, so dE/d ln V is 2.11 eV and dE/dP is −43.5 meV per GPa.", "The gap stays direct, so the least direct gap has nearly the same slope."]}, "run_times": {"this_property": ["r²SCAN+rVV10 relaxation in a fixed cell, 7 runs (16 atoms, 72 k-points): from 8 s (1 step) to 35 s (3 steps) on 16 vCPUs (AMD EPYC), summing to 2.4 min.", "r²SCAN+rVV10 single point with band energies, 3 runs (16 atoms, 3×3×3 k-mesh, bands at 32 k-points): 9 to 11 s each on 16 vCPUs (AMD EPYC), summing to 30 s.", "Together these used 46 vCPU-minutes."]}}